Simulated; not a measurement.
{"formula": "Ba3DyRu2O9", "space_group": "P6_3/mmc", "property": "electric field gradients and quadrupole couplings", "method": {"name": "r²SCAN", "program": "our DFT code", "known_error": "In our tests on 74 crystals, none a known magnet or with a U, 83 quadrupole couplings lay typically 10% from the measured ones, but small ones can be far off, and in four salts with nearly degenerate d orbitals Fe's Mössbauer splittings were mostly 1.6 to 3 times too large."}, "notes": ["The gradients are for atoms at rest. Vzz is the tensor's principal value of largest size. A coupling is the size of eQVzz/h, for the isotope's tabulated quadrupole moment Q (Stone, IAEA, INDC(NDS)-0833, 2021). A site's number counts its element's sites in the structure's order.", "The gradients are those of the magnetic state, whose order, uneven filling of the orbitals or slight distortion can give a site a gradient or an asymmetry that the structure's symmetry forbids. Where it makes a site's atoms differ, the largest is given. An NQR line leaves out the hyperfine field of that order, which would split it.", "Any hyperfine field from the 4f moments of Dy is left out.", "The remaining notes are on the crystal's structure and ground state.", "Dy is calculated as trivalent, with its 4f electrons held in the core, so their moment and levels are left out. Its PAW file is pslibrary's, regenerated with an added f projector that was set by agreement with VASP.", "r²SCAN can choose the wrong magnetic order, or give one to a crystal that really has none."], "caution": "The crystal's structure or ground state is in some doubt; see the notes after the results.", "values": {"sites": {"Ba1": {"Vzz_1e21_V_per_m2": 2.08, "asymmetry": 0.0, "isotope": "137Ba", "quadrupole_coupling_size_MHz": 11.9, "highest_NQR_line_MHz": 5.93}, "Ba2": {"Vzz_1e21_V_per_m2": 0.83, "asymmetry": 0.0, "isotope": "137Ba", "quadrupole_coupling_size_MHz": 4.75, "highest_NQR_line_MHz": 2.37}, "Dy": {"Vzz_1e21_V_per_m2": null}, "Ru": {"Vzz_1e21_V_per_m2": -9.58, "asymmetry": 0.0, "isotope": "101Ru", "quadrupole_coupling_size_MHz": 107, "highest_NQR_line_MHz": 32.0}, "O1": {"Vzz_1e21_V_per_m2": -5.37, "asymmetry": 0.01, "Vzz_axis": "at right angles to c", "isotope": "17O", "quadrupole_coupling_size_MHz": 3.32, "highest_NQR_line_MHz": 0.997}, "O2": {"Vzz_1e21_V_per_m2": 5.32, "asymmetry": 0.36, "Vzz_axis": "towards a neighbouring Ru", "isotope": "17O", "quadrupole_coupling_size_MHz": 3.3, "highest_NQR_line_MHz": 0.965}}}, "structure": {"cell": {"a": 5.911, "c": 14.463}, "sites": [["Ba", "2b", 0, 0, 0.25], ["Ba", "4f", "1/3", "2/3", 0.0982], ["Dy", "2a", 0, 0, 0], ["Ru", "4f", "1/3", "2/3", 0.6617], ["O", "6h", 0.5111, 0.0222, 0.25], ["O", "12k", 0.1758, 0.3516, 0.5886]], "relaxed_in": "r²SCAN", "starting_structure": "a measured one from the Crystallography Open Database"}, "ground_state": {"method": "r²SCAN", "program": "our DFT code", "energy_above_hull_meV_per_atom": 0, "magnetic_order_without_4f_moments": "antiferromagnetic"}, "notes_on_the_results": {"notes": ["In 10²¹ V/m², Vzz comes out as +1.13 (asymmetry 0.00) at Dy. That isn't given as a value, since the 4f electrons are frozen as a round shell, which leaves out their own gradient.", "By Löwdin's projections, O1's p orbital along the axis of Vzz holds 1.73 electrons, and the two across it 1.60 each on average; O2's p orbital along the axis of Vzz holds 1.54 electrons, and the two across it 1.69 each on average. These counts move charge from anions to cations, so they compare only between sites with like neighbours, and to about 0.03 electron. In our tests an imbalance of under 0.2 electron followed the gradient poorly.", "The remaining notes are on the crystal's structure and ground state.", "Without a U, the gap in r²SCAN of a compound with moments on an open d shell can be several times too narrow.", "The ground state leaves out spin–orbit coupling, which is strong on Ru, and can change or remove the moments, and with them the order and any gap."]}, "run_times": {"this_property": ["Our DFT code, r²SCAN single point with electric field gradients (30 atoms, 147 k-points, spin-polarised): 48 s on 16 vCPUs (AMD EPYC).", "Our DFT code, r²SCAN single point (30 atoms, 147 k-points, spin-polarised): 51 s on 16 vCPUs (AMD EPYC).", "Together these used 26 vCPU-minutes."]}}